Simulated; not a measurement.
{"formula": "MnSi2", "space_group": "P4/mmm", "property": "magnetocrystalline anisotropy and orbital moments", "method": {"name": "r²SCAN with spin–orbit coupling, in the projected form, by second variation, summed by tetrahedra", "program": "dft", "known_error": "On 20 ferromagnetic metals in our tests, given their measured structures and orders, it had the measured easy direction for 16 and the anisotropy constant within a factor of two for 10, but another order can reverse its sign. r²SCAN has no unique form for spins that can tilt. On 60 random magnets with small cells, in the DFT code but with smearing, older PAW data and coarser k-meshes, the spin–orbit part in its multicollinear form, which we trust less, differed from the projected form's by a median of 21%, and had the other sign for 6. In the projected form, second variation came within 10% of self-consistent runs for 56 of the 58 of those that had both."}, "notes": ["The anisotropy is for 0 K, and includes the dipolar energy. We haven't tested the orbital moments against measurements.", "The remaining notes are on the crystal's structure and ground state.", "r²SCAN can give a metal moments that are too large, or that the real one lacks, and can choose the wrong order."], "structure": {"cell": {"a": 2.738, "c": 5.118}, "sites": [["Mn", "1a", 0, 0, 0], ["Si", "2h", 0.5, 0.5, 0.2701]], "relaxed_in": "r²SCAN", "starting_structure": "a calculated one from the Alexandria database"}, "values": {"anisotropy_constant_MJ_per_m3": -0.51, "anisotropy_energy_meV_per_magnetic_atom": -0.12, "easy_plane_at_right_angles_to": "c", "direction_is_clear_of_the_k_point_error": true, "orbital_moments_μB": {"spins along c": {"Mn": 0.006}, "spins along a": {"Mn": 0.035}}}, "ground_state": {"method": "r²SCAN", "program": "dft", "energy_above_hull_meV_per_atom": 44, "magnetic_order": "antiferromagnetic"}, "notes_on_the_results": {"notes": ["In the calculated order, spins are parallel out to 3.87 Å, and opposed in all of the Mn–Mn pairs at 5.12 Å and in none at 5.48 Å. The real crystal's pattern can be another.", "Spin–orbit coupling is added to the collinear state by second variation. In r²SCAN the spin moments within atomic spheres are Mn ±0.78 μB.", "The spins lie in the plane at right angles to c. Along c they cost 0.122 meV per magnetic atom more, so K = −0.51 MJ/m³, to within about 0.01 from the k-points and how they are summed.", "In meV per magnetic atom, the energy along a less that along c is made of −0.114 from spin–orbit coupling in second variation with smearing, +0.001 from removing the smearing and −0.009 from the dipolar fields between the atoms (without a sample's shape). Half the change in each element's spin–orbit energy is Mn −0.115, Si +0.002. That splits what two elements cause together equally between them, and would add up to the first part if second order were exact.", "Orbital moments are means over a site's atoms, projected on orthogonalised (Löwdin) atomic orbitals, in second variation, and positive where parallel to the atom's spin.", "The dipolar part is summed over the spin density of the run without spin–orbit coupling. It leaves out each atom's field on itself, taking an atom to be all the points that lie nearest to it. With touching spheres as the atoms, it would be −0.008 meV per magnetic atom, in place of −0.009.", "In its projected form, r²SCAN sees the spin density only along the direction that is being tested, so a tilt of the spins away from that direction has no exchange field.", "The finest k-mesh has 5,184 points. The directions' energies are summed on it by tetrahedra, which have no smearing but converge more slowly with the k-mesh. The density, the spin and orbital moments and the elements' shares have a Gaussian smearing of 0.1 eV. The PAW data and the cutoff, of 528 eV, are the defaults of the DFT code."]}, "run_times": {"this_property": ["r²SCAN single point (6 atoms, 648 k-points, spin-polarised): 10 s on 4 vCPUs (Intel Xeon).", "NumPy and SciPy, dipolar sum over the spin density: 2 s on 4 vCPUs (Intel Xeon).", "r²SCAN single point with force-theorem magnetic anisotropy, continued from the converged state (6 atoms, 648 k-points, 5,184-point k-mesh for the non-self-consistent bands, spin-polarised): 84 s on 4 vCPUs (Intel Xeon).", "Together these used 6.4 vCPU-minutes."]}}